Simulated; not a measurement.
{"formula": "Nb12InSn3", "space_group": "Pmmm", "property": "Bader charges", "method": {"name": "r²SCAN, with Bader's analysis of the density", "program": "our DFT code", "known_error": "In our tests on over 100 crystals, our DFT code's and VASP's mean charges of an element differed by 0.01 e in the median, and by about 0.3 e at most, in perchlorates, where our DFT code's match a calculation with all the electrons."}, "notes": ["A Bader charge is not an oxidation state: in a salt it's usually smaller, and in an alloy it also counts how the atoms share the space.", "Our own script averages the atoms' charges, and gives any maximum of the density on a bond between two like atoms of a non-metal or metalloid to those atoms.", "Electrons between the atoms, as in an electride, count as an atom's unless the density has a maximum there.", "The values leave out spin–orbit coupling."], "caution": "The crystal's structure or ground state is in some doubt; see the notes after the results.", "values": {"mean_charges_e": {"Nb": 0.31, "In": -0.79, "Sn": -0.98}, "mean_basin_volumes_Å3": {"Nb": 17.6, "In": 20.8, "Sn": 22.3}}, "structure": {"cell": {"a": 5.307, "b": 5.302, "c": 10.615}, "sites": [["Nb", "2i", 0.2488, 0, 0], ["Nb", "2j", 0.2485, 0, 0.5], ["Nb", "2r", 0, 0.5, 0.1247], ["Nb", "2r", 0, 0.5, 0.374], ["Nb", "4v", 0.5, 0.2489, 0.2506], ["In", "1f", 0.5, 0.5, 0], ["Sn", "1h", 0.5, 0.5, 0.5], ["Sn", "2q", 0, 0, 0.2502]], "relaxed_in": "r²SCAN", "starting_structure": "a calculated one from the Materials Project"}, "ground_state": {"method": "r²SCAN", "program": "our DFT code", "energy_above_hull_meV_per_atom": 11, "magnetic_order": "ferromagnetic", "kind_of_order_is_decided_in_this_method": false}, "notes_on_the_results": {"notes": ["The remaining notes are on the crystal's structure and ground state.", "The magnetic order is undecided, since the lowest states are too close to rank with confidence. DFT often gives a metal weak moments that the real one lacks, so this one's may not be real."]}, "run_times": {"this_property": ["Our DFT code, r²SCAN single point with Bader charges (16 atoms, 294 k-points, spin-polarised): 53 s on 16 vCPUs (AMD EPYC)."]}}